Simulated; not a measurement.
{"formula": "CaAl2S4", "space_group": "Cccm", "property": "refractive index and optical absorption", "method": {"name": "r²SCAN by independent particles, moved to HSE06's gap, without excitons, local fields, phonons or spin–orbit coupling", "program": "dft", "known_error": "In our tests on 54 crystals with direct gaps over 1.2 eV, it missed the refractive index measured below the gap by 3% on average, while Abbe numbers were about a quarter too high, and absorption near the edge was often only half the measured."}, "notes": ["Coordinates of k are in the reciprocal axes of the conventional cell.", "The remaining notes are on the crystal's structure and ground state.", "The gap in r²SCAN is typically 20 to 30% too narrow, by our tests."], "caution": "The crystal's structure or ground state is in some doubt; see the notes after the results.", "structure": {"cell": {"a": 5.938, "b": 10.189, "c": 10.188}, "sites": [["Ca", "4a", 0, 0, 0.25], ["Al", "8l", 0.0012, 0.2631, 0], ["S", "8k", 0.25, 0.25, 0.1674], ["S", "8l", 0.23, 0.9163, 0]], "relaxed_in": "r²SCAN", "starting_structure": "a calculated one from the Alexandria database"}, "values": {"refractive_index_at_long_wavelengths": 2.13, "electronic_permittivity": 4.55, "refractive_index_at_589_nm": 2.2, "refractive_index_at_589_nm_by_polarisation": {"along a": 2.24, "along b": 2.17, "along c": 2.17}, "birefringence_at_long_wavelengths": 0.065, "birefringence_at_589_nm": 0.071, "abbe_number": 26, "onset_of_direct_absorption_at_1_per_μm_eV": 5.39, "onset_above_band_gap_eV": 0.55, "onset_of_direct_absorption_at_10_per_μm_eV": 5.75, "direct_absorption_at_589_nm_per_μm": 0, "efficiency_of_an_ideal_solar_cell_0.5_μm_thick_by_direct_absorption_percent": 0.0}, "ground_state": {"method": "r²SCAN", "program": "dft", "energy_above_hull_meV_per_atom": 14, "magnetic_order": "none"}, "notes_on_the_results": {"notes": ["Every transition is moved up by 0.72 eV, which makes the least direct gap 4.88 eV, as in HSE06. The band gap in HSE06 is 4.84 eV, and without phonons nothing is absorbed between the two.", "The transition across r²SCAN's least direct gap, at a point near k = (0, 0, 0.17), is weak: its Kane energy 2|p|²/m is 0.01 eV, as a mean over polarisations (0.00 along a, 0.04 along b and 0.00 along c). The first transition at that point whose mean Kane energy is 1 eV or more lies 0.54 eV higher.", "Direct absorption that is under 1 per μm, but can still matter in a thick piece, begins at the least direct gap of 4.88 eV.", "Some polarisation reaches 1 per μm at 5.37 eV, and at 5.56 eV all of them do, a spread of 0.19 eV. By axis, it is first reached at 5.56 eV along a, 5.37 eV along b and 5.40 eV along c.", "Up to 12 eV, the mean ε₂, smoothed by 0.1 eV, has a peak of 12 at 6.8 eV.", "The onsets share the error of HSE06's gap. In our tests on crystals other than halides to which it gave 4 to 6 eV, HSE06 missed 14 measured band gaps by 0.4 eV on average, nearly always too narrow, and 28 edges of absorption by as much, either way.", "The remaining notes are on the crystal's structure and ground state.", "The crystal lies 14 meV per atom above another structure of this formula, one from the Materials Project in space group Fddd."]}, "run_times": {"this_property": ["HSE06 single point with band energies (14 atoms, 24 k-points, bands at 8 k-points): 13 s on 16 vCPUs (AMD EPYC).", "r²SCAN single point with independent-particle optics (14 atoms, 48 k-points, 24-point k-mesh for the optics, 109 bands, k·p interpolation between the k-points): 73 s on 4 vCPUs (AMD EPYC).", "r²SCAN single point with independent-particle optics (14 atoms, 48 k-points, 1 k-point for the optics, 41 empty bands): 13 s on 4 vCPUs (AMD EPYC).", "Together these used 9.2 vCPU-minutes."]}}